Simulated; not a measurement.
{"material": "amorphous SiO₂/largely crystalline HfO₂ with an oxide layer of 75% Sc and 25% Ge", "family": "dipole layers between amorphous silica and largely crystalline hafnia", "design": {"dopant": "Ge", "codopant": "Sc", "share": 75}, "added_cations_1e14_per_cm2": {"Ge": 1.81, "Sc": 5.44}, "method": "Learned potentials made this structure. NEP89 quenched the two films, and PET-MAD relaxed them, and then, with every mass set to 25 u, melted the middle of the stack at 5000 K, held it at 3200 K for 4.5 ps, cooled it to 1400 K in 9 ps and then to 100 K, and relaxed it. r²SCAN at 500 eV (PAW, Γ point, dipole correction) then relaxed it for up to 12 steps, towards 0.12 eV/Å. Atoms tagged 0 stayed where the potentials put them, and those tagged 2 moved as one body. The undoped stacks' and crystalline oxides' values were calculated beforehand in the DFT code, with the same PAW files. A threshold shift is the vacuum step of a blank, which is the same stack with a layer of HfO₂, less this stack's.", "check_against_measurements": "This method missed its check: for six elements, differences between mean shifts were 0.32 V off, where 0.25 was allowed and predicting no change gives 0.44. That supports a large change's direction, and not its size. The other quantities are unchecked. No measured shift was compared for Ge. Measured with Sc alone, in other stacks: −0.05 V for a whole film of its oxide, with fixed charge taken out (Adachi et al., ECS Transactions 11(4), 157, 2007).", "limits": "There is no silicon channel, gate metal or fixed charge, and the layer was put at the interface by hand. The potentials have no explicit long-range electrostatics. PET-MAD's energies favour large dipoles more than r²SCAN's do, so it probably exaggerates differences between layers. The slab's free faces can set its gap. The melt's height is fixed by an assumed volume for each oxide, which the added thickness mostly repeats.", "note": "This is one small glass. Its step scatters from glass to glass by 0.6 to 1.2 V, depending on the layer, so only the mean of many is a prediction. A state's shares are as the DFT code divides it among the atoms, and another division would give other shares.", "zero_of_the_shifts": "The blank only adds HfO₂ to HfO₂, which should shift nothing, yet its vacuum step lies 0.26 ± 0.05 V from that of the stack with no layer, for an unknown cause. So the zero of these shifts is unsure by about that much, and those from the blank were mostly more negative than the measured ones. This layer's mean shift is negative from the blank and positive from the stack with no layer, so the calculation doesn't show which way it moves a threshold.", "threshold_shift_of_all_cells_V": {"mean": -0.05, "standard_error": 0.074, "cells": 128, "mean_from_the_stack_with_no_layer": 0.215}, "r2SCAN": {"vacuum_step_hafnia_less_silica_eV": -2.695, "slab_gap_eV": 3.745, "highest_filled_state_shares": {"O": 0.96, "Si": 0.03, "Hf": 0.0, "Sc": 0.0, "Ge": 0.0}, "lowest_empty_state_shares": {"O": 0.48, "Si": 0.01, "Hf": 0.19, "Sc": 0.08, "Ge": 0.23}, "threshold_shift_V": 0.918, "largest_force_left_eV_per_angstrom": 0.086, "dopants": {"Ge": {"effective_coordination_number": 4.57, "oxygen_bond_angstrom": 1.843, "share_of_its_oxygens_on_Si": 0.22, "share_of_its_oxygens_on_Hf": 0.56}, "Sc": {"effective_coordination_number": 4.56, "oxygen_bond_angstrom": 2.043, "share_of_its_oxygens_on_Si": 0.39, "share_of_its_oxygens_on_Hf": 0.64}}, "Si_O_Si_bridges": 39, "oxygens_on_one_Si": 18, "O_O_bonds": 0}, "structure_from_the_learned_potentials": {"cell_angstrom": [10.5, 10.5, 29.0], "elements": "O O Si O Si Si Si O O O O Si O O O O O O O Si O Si O Si O Si Si O O Si O Si O O O O O Si O O Si O Si Si O O Si O O O O Si Si O O O Si O Si O O O O O O O O Si O Si Si O O O O O Hf O O Hf Hf Hf O O Hf O O O O O Hf O O Hf Hf Hf Hf O O O O O Hf O Hf O O O Hf O O O O O O O Hf Hf Hf Hf Hf O Hf Hf O O O O O O Hf O O Hf O O O Hf O O Hf O O O O O Sc O Ge O Ge O O O O O Sc Sc O Sc Sc O O Sc O", "tags": "101011100100100101101010100100100100001110111010000001001110011101100010112121111111211222211212121111211221211222221111112121111111211112211111111111111111111111111", "positions_angstrom": [[0.378, 1.507, 12.613], [4.858, 1.587, 7.628], [4.978, 6.917, 9.558], [4.294, 5.002, 6.706], [0.557, 2.704, 11.504], [3.338, 1.851, 11.327], [3.095, 9.013, 16.313], [9.667, 4.363, 6.111], [8.791, 8.791, 8.254], [6.982, 10.189, 10.59], [9.619, 6.216, 7.774], [8.195, 3.984, 6.731], [4.093, 6.606, 10.947], [8.882, 0.385, 5.159], [7.023, 5.058, 6.375], [9.898, 3.061, 10.446], [2.601, 3.229, 5.895], [3.455, 10.22, 15.258], [7.462, 2.282, 10.378], [2.325, 1.642, 5.996], [4.561, 6.846, 13.65], [7.65, 1.052, 6.005], [5.908, 8.895, 12.549], [9.894, 7.629, 8.51], [3.115, 8.675, 12.597], [5.708, 5.776, 6.963], [1.197, 8.036, 6.235], [10.006, 6.326, 12.492], [0.794, 8.129, 7.832], [0.125, 5.529, 6.68], [6.106, 7.917, 10.079], [8.999, 10.402, 8.26], [2.305, 1.253, 7.599], [3.286, 0.7, 12.508], [0.942, 1.291, 5.253], [7.701, 0.554, 7.557], [5.988, 5.991, 8.551], [3.509, 1.893, 8.505], [8.151, 7.909, 11.727], [0.326, 2.487, 15.268], [3.524, 7.107, 12.438], [0.524, 9.231, 5.382], [6.8, 8.739, 11.251], [7.475, 9.718, 16.168], [9.042, 3.842, 13.521], [8.339, 3.732, 8.328], [0.788, 5.425, 13.026], [3.242, 3.494, 8.515], [4.696, 9.592, 7.071], [5.389, 7.23, 6.301], [7.774, 2.646, 5.952], [4.857, 0.524, 6.37], [4.173, 8.086, 6.979], [7.983, 4.847, 10.792], [3.883, 7.493, 8.473], [3.593, 0.827, 5.386], [8.402, 3.553, 9.951], [7.79, 8.325, 17.043], [9.768, 7.734, 11.614], [1.544, 5.079, 7.34], [6.196, 0.616, 5.472], [0.114, 8.922, 12.243], [4.075, 3.11, 11.947], [10.148, 7.418, 10.085], [0.556, 6.672, 5.614], [9.246, 0.421, 9.782], [2.154, 6.28, 12.918], [10.387, 0.167, 5.739], [2.803, 8.039, 6.118], [2.924, 4.26, 7.11], [8.055, 0.854, 10.847], [10.269, 0.291, 7.35], [1.764, 5.908, 17.724], [8.453, 1.247, 20.974], [6.044, 4.551, 22.017], [7.587, 2.752, 18.87], [1.77, 6.298, 22.994], [4.914, 6.326, 20.599], [1.925, 8.1, 15.611], [1.096, 6.269, 19.476], [6.911, 2.471, 16.952], [4.007, 3.615, 16.956], [0.61, 4.298, 19.731], [8.476, 7.904, 21.05], [9.455, 1.049, 22.772], [5.101, 2.064, 17.507], [2.538, 2.908, 21.079], [6.043, 1.051, 22.024], [8.241, 2.799, 23.118], [3.099, 8.049, 22.955], [6.932, 6.304, 21.399], [7.531, 0.508, 17.217], [2.208, 2.625, 17.446], [1.77, 9.795, 22.997], [4.039, 8.125, 21.169], [6.933, 2.8, 21.399], [1.364, 2.429, 19.303], [8.239, 6.293, 23.114], [8.802, 4.706, 16.574], [6.15, 9.583, 15.317], [0.386, 8.177, 19.687], [4.364, 4.872, 18.575], [9.456, 4.55, 22.759], [2.056, 9.976, 17.245], [9.429, 1.119, 14.073], [3.095, 1.047, 22.945], [0.018, 2.791, 22.055], [8.816, 9.942, 15.204], [6.933, 9.801, 21.402], [8.378, 4.502, 20.941], [2.448, 6.108, 21.09], [8.238, 9.795, 23.125], [0.017, 6.297, 22.058], [0.017, 9.795, 22.067], [6.042, 8.051, 22.026], [0.73, 4.544, 23.831], [4.063, 4.526, 21.143], [4.031, 1.063, 21.083], [5.609, 5.753, 14.895], [5.095, 6.727, 18.325], [2.007, 1.424, 15.777], [0.389, 0.707, 19.8], [9.455, 8.049, 22.767], [8.808, 8.093, 18.997], [3.097, 4.551, 22.943], [3.154, 7.995, 19.325], [8.366, 2.314, 15.425], [2.542, 9.723, 21.182], [9.882, 9.723, 17.944], [5.809, 1.276, 13.689], [4.936, 10.087, 13.732], [5.01, 9.816, 20.572], [0.729, 1.049, 23.841], [8.958, 0.868, 18.94], [5.774, 3.776, 15.782], [4.25, 8.107, 16.958], [3.362, 2.604, 15.09], [1.768, 2.796, 22.992], [0.728, 8.044, 23.839], [6.895, 6.955, 19.329], [1.711, 9.684, 19.282], [6.449, 6.185, 16.835], [5.017, 2.803, 20.563], [2.898, 0.963, 19.408], [0.766, 0.027, 14.71], [7.607, 6.419, 14.574], [1.616, 10.027, 12.817], [10.048, 2.478, 18.257], [8.223, 6.554, 16.218], [0.536, 5.113, 14.644], [9.582, 3.795, 15.19], [0.994, 4.082, 12.223], [8.416, 0.82, 12.424], [9.539, 6.198, 18.853], [7.731, 9.785, 19.563], [1.85, 2.168, 10.726], [7.924, 5.26, 12.689], [0.026, 9.073, 16.108], [9.891, 7.194, 16.184], [4.951, 2.97, 13.667], [9.189, 4.224, 18.939], [3.742, 5.356, 15.813], [3.93, 1.26, 9.93], [1.871, 6.126, 15.841], [6.123, 4.614, 13.337]]}, "structure_after_r2SCAN": {"cell_angstrom": [10.5, 10.5, 29.0], "elements": "O O Si O Si Si Si O O O O Si O O O O O O O Si O Si O Si O Si Si O O Si O Si O O O O O Si O O Si O Si Si O O Si O O O O Si Si O O O Si O Si O O O O O O O O Si O Si Si O O O O O Hf O O Hf Hf Hf O O Hf O O O O O Hf O O Hf Hf Hf Hf O O O O O Hf O Hf O O O Hf O O O O O O O Hf Hf Hf Hf Hf O Hf Hf O O O O O O Hf O O Hf O O O Hf O O Hf O O O O O Sc O Ge O Ge O O O O O Sc Sc O Sc Sc O O Sc O", "tags": "101011100100100101101010100100100100001110111010000001001110011101100010112121111111211222211212121111211221211222221111112121111111211112211111111111111111111111111", "positions_angstrom": [[0.307, 1.63, 12.505], [4.858, 1.587, 7.628], [4.974, 6.919, 9.534], [4.294, 5.002, 6.706], [0.505, 2.816, 11.402], [3.261, 1.978, 11.254], [2.983, 9.178, 16.09], [9.667, 4.363, 6.111], [8.791, 8.791, 8.254], [6.92, 10.26, 10.452], [9.619, 6.216, 7.774], [8.195, 3.984, 6.731], [4.07, 6.648, 10.921], [8.882, 0.385, 5.159], [7.023, 5.058, 6.375], [9.818, 3.157, 10.4], [2.601, 3.229, 5.895], [3.366, 10.384, 15.055], [7.386, 2.361, 10.353], [2.325, 1.642, 5.996], [4.409, 7.094, 13.604], [7.65, 1.052, 6.005], [5.849, 9.004, 12.429], [9.894, 7.629, 8.51], [3.011, 8.819, 12.368], [5.708, 5.776, 6.963], [1.197, 8.036, 6.235], [9.924, 6.429, 12.443], [0.794, 8.129, 7.832], [0.125, 5.529, 6.68], [6.082, 7.954, 10.009], [8.999, 10.402, 8.26], [2.305, 1.253, 7.599], [3.189, 0.872, 12.471], [0.942, 1.291, 5.253], [7.701, 0.554, 7.557], [5.988, 5.991, 8.551], [3.509, 1.893, 8.505], [8.091, 7.99, 11.639], [0.235, 2.626, 15.107], [3.427, 7.249, 12.327], [0.524, 9.231, 5.382], [6.751, 8.827, 11.145], [7.364, 9.862, 15.964], [8.954, 4.023, 13.374], [8.339, 3.732, 8.328], [0.714, 5.521, 12.921], [3.242, 3.494, 8.515], [4.696, 9.592, 7.071], [5.389, 7.23, 6.301], [7.774, 2.646, 5.952], [4.857, 0.524, 6.37], [4.173, 8.086, 6.979], [7.898, 4.955, 10.7], [3.883, 7.493, 8.473], [3.593, 0.827, 5.386], [8.324, 3.628, 9.929], [7.667, 8.477, 16.84], [9.706, 7.827, 11.569], [1.544, 5.079, 7.34], [6.196, 0.616, 5.472], [0.006, 9.03, 12.215], [3.958, 3.28, 11.821], [10.167, 7.455, 10.082], [0.556, 6.672, 5.614], [9.226, 0.477, 9.765], [2.06, 6.417, 12.832], [10.387, 0.167, 5.739], [2.803, 8.039, 6.118], [2.924, 4.26, 7.11], [7.985, 0.922, 10.756], [10.269, 0.291, 7.35], [1.644, 6.173, 17.523], [8.312, 1.453, 20.721], [5.901, 4.771, 21.75], [7.445, 2.943, 18.657], [1.626, 6.517, 22.727], [4.765, 6.551, 20.344], [1.825, 8.279, 15.358], [0.917, 6.47, 19.251], [6.789, 2.615, 16.744], [3.902, 3.752, 16.758], [0.452, 4.496, 19.473], [8.327, 8.119, 20.798], [9.311, 1.268, 22.505], [4.984, 2.198, 17.303], [2.392, 3.114, 20.812], [5.899, 1.27, 21.757], [8.097, 3.018, 22.851], [2.956, 8.269, 22.688], [6.789, 6.523, 21.132], [7.409, 0.665, 16.99], [2.093, 2.806, 17.215], [1.626, 10.014, 22.73], [3.906, 8.355, 20.916], [6.789, 3.02, 21.132], [1.218, 2.624, 19.051], [8.095, 6.513, 22.847], [8.704, 4.873, 16.394], [6.027, 9.723, 15.143], [0.239, 8.384, 19.469], [4.177, 5.013, 18.423], [9.313, 4.769, 22.492], [1.937, 10.131, 17.015], [9.343, 1.25, 13.933], [2.952, 1.266, 22.678], [-0.126, 3.011, 21.788], [8.706, 10.072, 15.016], [6.789, 10.02, 21.135], [8.235, 4.725, 20.679], [2.301, 6.329, 20.826], [8.094, 10.014, 22.858], [-0.126, 6.516, 21.791], [-0.127, 10.014, 21.8], [5.898, 8.27, 21.759], [0.586, 4.764, 23.564], [3.925, 4.743, 20.854], [3.887, 1.282, 20.818], [5.511, 5.941, 14.735], [4.941, 6.879, 18.101], [1.929, 1.593, 15.549], [0.254, 0.909, 19.563], [9.311, 8.269, 22.5], [8.682, 8.302, 18.76], [2.954, 4.77, 22.676], [3.019, 8.241, 19.085], [8.274, 2.469, 15.252], [2.416, 9.95, 20.935], [9.765, 9.91, 17.706], [5.735, 1.42, 13.511], [4.852, 10.236, 13.546], [4.879, 10.043, 20.301], [0.586, 1.269, 23.574], [8.848, 1.055, 18.695], [5.679, 3.934, 15.583], [4.121, 8.252, 16.733], [3.292, 2.78, 14.894], [1.625, 3.016, 22.725], [0.585, 8.263, 23.572], [6.742, 7.169, 19.104], [1.586, 9.875, 19.04], [6.345, 6.321, 16.681], [4.878, 3.013, 20.305], [2.754, 1.157, 19.148], [0.674, 0.177, 14.542], [7.495, 6.608, 14.41], [1.518, 10.161, 12.665], [9.912, 2.67, 18.001], [8.133, 6.71, 16.043], [0.478, 5.199, 14.532], [9.498, 3.936, 15.034], [0.965, 4.199, 12.1], [8.33, 0.867, 12.329], [9.374, 6.403, 18.603], [7.603, 9.992, 19.316], [1.78, 2.244, 10.617], [7.834, 5.449, 12.557], [-0.067, 9.224, 15.883], [9.788, 7.356, 15.959], [4.906, 3.136, 13.5], [9.042, 4.423, 18.682], [3.663, 5.524, 15.694], [3.907, 1.283, 9.942], [1.809, 6.314, 15.627], [5.997, 4.844, 13.16]]}, "run_times": ["melt and quench of 2 cells with the learned potential PET-MAD, 64 runs (165 atoms): 1,991 to 5,880 s each on 4 vCPUs (AMD EPYC, Intel Xeon).", "r²SCAN relaxation, 128 runs (165 atoms): 129 to 1,307 s each on 16 vCPUs (AMD EPYC, Intel Xeon).", "HSE06 single point, 4 runs (165 atoms): 437 to 1,139 s each on 16 vCPUs (AMD EPYC, Intel Xeon)."]}